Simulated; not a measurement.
{"formula": "Ba3TmRu2O9", "space_group": "P6_3/mmc", "property": "dielectric response", "method": {"name": "r²SCAN finite displacements for the vibrations and the Born charges, by forces and Berry phases, and HSE06 perturbation theory for the electronic permittivity, at 0 K, in its magnetic order", "program": "our DFT code", "known_error": "In our tests of this method on magnetic insulators in which HSE06 gave a value, most of them with a U, the electronic permittivity was typically 5% from the measured one (12 crystals, whose mean errors reached 10%), and the static one typically 7% (15, many measured at room temperature, whose mean errors reached 21%), but no tested crystal had 4f in the core or had a moment on a 4d or 5d metal."}, "notes": ["Perturbation theory here doesn't take r²SCAN with spin, so the electronic permittivity is HSE06's, on the same structure.", "The indices and the reflectance, at normal incidence, hold well below the gap and above the vibrations, and the polarisability is by Clausius and Mossotti's relation. A single permittivity is a mean over directions, and the single index and the reflectance follow from the mean electronic permittivity. The principal indices are listed lowest first, and the birefringence is their spread.", "Tensors have x along a and y in the plane of a and b, and a Born tensor is that of the atom at its site's listed position, with a row for each direction of the field. An element's sites are numbered in the structure's order.", "The listed frequencies are harmonic, at Γ and transverse, with each degenerate set given once. Stability away from Γ wasn't calculated.", "The remaining notes are on the crystal's structure and ground state.", "Tm is calculated as trivalent, with its 4f electrons held in the core, so their moment and levels are left out. Its PAW file is pslibrary's, regenerated with an added f projector that was set by agreement with VASP.", "Tm's empty 4f level may really lie below the conduction band, and narrow the gap.", "r²SCAN can choose the wrong magnetic order, or give one to a crystal that really has none."], "caution": "Some of these results are doubtful; see the notes after them.", "structure": {"cell": {"a": 5.886, "c": 14.348}, "sites": [["Ba", "2b", 0, 0, 0.25], ["Ba", "4f", "1/3", "2/3", 0.096], ["Tm", "2a", 0, 0, 0], ["Ru", "4f", "1/3", "2/3", 0.6609], ["O", "6h", 0.5111, 0.0222, 0.25], ["O", "12k", 0.1746, 0.3492, 0.5872]], "relaxed_in": "r²SCAN", "starting_structure": "a measured one from the Crystallography Open Database"}, "values": {"static_permittivity": 23.2, "electronic_permittivity": 5.64, "ionic_permittivity": 17.6, "refractive_index": 2.37, "principal_refractive_indices": [2.184, 2.184, 2.716], "birefringence": 0.532, "reflectance_below_the_gap": 0.166, "electronic_polarisability_Å3_per_formula_unit": 31.2, "static_permittivity_tensor": [[20.1, 0, 0], [0, 20.1, 0], [0, 0, 29.5]], "electronic_permittivity_tensor": [[4.77, 0, 0], [0, 4.77, 0], [0, 0, 7.38]], "born_charges_e": [{"site": "Ba1", "mean": 2.55, "tensor": [[3.04, 0, 0], [0, 3.04, 0], [0, 0, 1.57]]}, {"site": "Ba2", "mean": 2.97, "tensor": [[2.89, 0, 0], [0, 2.89, 0], [0, 0, 3.15]]}, {"site": "Tm", "mean": 5.91, "tensor": [[5.42, 0, 0], [0, 5.42, 0], [0, 0, 6.89]]}, {"site": "Ru", "mean": 4.44, "tensor": [[4.06, 0, 0], [0, 4.06, 0], [0, 0, 5.19]]}, {"site": "O1", "mean": -2.14, "tensor": [[-1.63, 0, 0], [0, -2.68, 0], [0, 0, -2.12]]}, {"site": "O2", "mean": -2.81, "tensor": [[-1.75, 0, 0], [0, -3.55, -1.41], [0, -2.02, -3.13]]}], "infrared_active_frequencies_cm-1": [76, 94, 111, 114, 177, 185, 208, 284, 327, 352, 463, 526, 602, 629], "permittivity_that_each_adds": [2.57, 0.51, 1.01, 4.04, 2.63, 1.73, 0.62, 0.63, 0.91, 0.24, 0.57, 0.68, 0.87, 0.58], "other_optical_frequencies_cm-1": [55, 66, 71, 74, 83, 85, 89, 105, 109, 110, 110, 129, 134, 144, 152, 153, 174, 183, 201, 241, 254, 259, 260, 287, 290, 299, 325, 333, 353, 362, 395, 401, 402, 404, 503, 527, 583, 598, 599, 601, 616, 722, 788, 795], "highest_polar_longitudinal_frequency_cm-1": 730}, "ground_state": {"method": "r²SCAN", "program": "our DFT code", "energy_above_hull_meV_per_atom": 0, "magnetic_order_without_4f_moments": "antiferromagnetic"}, "notes_on_the_results": {"notes": ["Of the 17.6 that the ions add to the mean permittivity, 4.04 comes from the vibration at 114 cm⁻¹ (kinetic energy 63% Ba, 14% O, 12% Ru and 10% Tm), 2.63 from that at 177 cm⁻¹ (47% Tm, 35% O and 16% Ru) and 2.57 from that at 76 cm⁻¹ (76% Ba and 12% Tm). The polar vibrations' mean frequency, weighted by what each adds and taken over inverse squares, is 128 cm⁻¹.", "The lowest optical vibration's kinetic energy is 39% Ba, 28% Tm, 19% O and 14% Ru, and the highest one's 96% O.", "Where the gap without exact exchange is narrow or closed, as it is here, HSE06's electronic permittivity can be far off.", "Whether it has a gap depends on its magnetic state, since it is a metal in at least one other that was tried.", "The structure's symmetry forbids piezoelectricity.", "For comparison, the crystal was relaxed again and calculated wholly in PBEsol, with a U of 3.5 eV on Ru. Its volume there is 1.9% smaller. Its gap on the k-mesh is then 0.87 eV. That gives a mean electronic permittivity of 7.51 and a static one of 29.5, with the lowest vibration at 43 cm⁻¹. That relaxation, and any run in PBEsol with phonons or Berry phases, count in this record's times, but not in its values.", "The remaining notes are on the crystal's structure and ground state.", "Without a U, the gap in r²SCAN of a compound with moments on an open d shell can be several times too narrow.", "The ground state leaves out spin–orbit coupling, which is strong on Ru, and can change or remove the moments, and with them the order and any gap."]}, "run_times": {"this_property": ["Our DFT code, r²SCAN finite-difference Γ-point phonons with their ground state (30 atoms, 147 k-points, spin-polarised): 49 min on 16 vCPUs (Intel Xeon).", "Our DFT code, r²SCAN single point with Berry-phase polarisation, 15 runs (30 atoms, 147 k-points, spin-polarised): 41 s to 3.3 min each on 16 vCPUs (Intel Xeon), summing to 27 min.", "Our DFT code, HSE06 single point (30 atoms, 32 k-points, spin-polarised): 8.5 min on 16 vCPUs (Intel Xeon).", "Our DFT code, HSE06 DFPT permittivity and Born charges with their ground state (30 atoms, 32 k-points, spin-polarised): 42 min on 32 vCPUs (Intel Xeon).", "Our DFT code, PBEsol+U single point (30 atoms, 32 k-points, spin-polarised): 48 s on 4 vCPUs (AMD EPYC).", "Our DFT code, PBEsol+U single point, 2 runs (30 atoms, spin-polarised): 34 s (147 k-points) and 54 s (192 k-points) on 16 vCPUs (AMD EPYC).", "Our DFT code, PBEsol+U relaxation (30 atoms, 50 k-points, spin-polarised, 7 steps): 2.0 min on 16 vCPUs (AMD EPYC).", "Our DFT code, PBEsol+U single point with band energies, 2 runs (30 atoms, 147 k-points, spin-polarised): 72 s (bands at 31 k-points) and 73 s (bands at 47 k-points) on 16 vCPUs (AMD EPYC).", "Our DFT code, PBEsol+U DFPT Γ-point phonons, permittivity and Born charges with their ground state (30 atoms, 81 k-points, 384-point k-mesh for the field's response in a reduced basis, spin-polarised): 53 min on 32 vCPUs (Intel Xeon).", "Together these used 75 vCPU-hours."]}}